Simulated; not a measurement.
{"formula": "Li2C2O2N8·4H2O", "space_group": "P-1", "property": "relaxed structure and formation energy", "method": {"name": "r²SCAN+rVV10", "program": "dft", "known_error": "On molecular and organic crystals with hydrogen in our tests, none with a Hubbard U, it put 14 formation energies 0.1 eV per atom below their measured enthalpies, and made volumes 5% too small, on average. Its competing phases and elements may have used any of our builds. Put on one zero, their energies agreed within 0.13 meV per atom in nine of ten, but about one magnetic run in fifty ended in another state."}, "notes": ["A learned potential took the relaxation's first steps, and DFT finished it. No distortion of lower symmetry was looked for, except any that an order of spins or orbitals brings, so the crystal may be unstable against one.", "The hull is built from a list of measured and predicted phases of these elements, in the same method. Most of those were relaxed by a learned potential and then loosely by DFT, which in a few left the potential's cell as it was.", "The formation energy leaves out zero-point energy, which matters with so much hydrogen.", "An organic compound can lie far above the hull and still keep, since its bonds change only over high barriers.", "A label such as O1 counts that element's sites, in the structure's order.", "The formation energy is relative to bcc Li, graphite, O₂ molecules, N₂ molecules and H₂ molecules.", "Our list of phases has no other structure of this formula, so none was compared.", "The gap in r²SCAN+rVV10 is typically 20 to 30% too narrow, by our tests."], "values": {"formation_energy_eV_per_atom": -0.605, "energy_above_hull_meV_per_atom": 313, "cohesive_energy_eV_per_atom": 4.17, "band_gap_eV": 3.49, "gap_is_direct": false, "least_direct_gap_eV": 3.72, "density_g_per_cm3": 1.85, "volume_Å3_per_atom": 8.75, "magnetic_order": "none", "dimensions_of_bonding": 2, "is_polar": false, "nearest_neighbours_Å": {"O–H": 0.97, "O–N": 1.3, "N–N": 1.31, "C–N": 1.33, "Li–O": 2.03}, "neighbours": {"Li": "5 O at 2.03 to 2.23 Å and 1 N at 2.18 Å [LiO₅N octahedron, angles 82 to 107°]", "C": "2 N at 1.33 and 1.35 Å and 1 C at 1.42 Å", "O1 and O3": "2 H at 0.97 to 0.98 Å (102 to 104° apart) and 2 Li at 2.03 to 2.23 Å (Li–O–Li 92 to 96°)", "O2": "1 N at 1.30 Å and 1 Li at 2.15 Å", "N1": "1 C at 1.33 Å, 1 N at 1.33 Å (C–N–N 106°) and 1 Li at 2.18 Å", "N2": "1 O at 1.30 Å, 1 N at 1.34 Å and 1 C at 1.35 Å", "N3 and N4": "2 N at 1.31 to 1.34 Å (106 to 111° apart)", "H1 and H3": "1 O at 0.98 Å, facing 1 O at 1.77 Å (O–H···O 168 to 174°)", "H2": "1 O at 0.98 Å, facing 1 N at 1.85 Å (O–H···N 178°)", "H4": "1 O at 0.97 Å, facing 1 N at 2.04 Å (O–H···N 157°)"}, "shortest_distances_of_other_pairs_Å": {"Li–Li": 3.11}, "lowest_mixture_of_other_formulas": [{"formula": "(NH4)2CO3·H2O", "space_group": "Pnma", "share_of_atoms": 0.327, "formation_energy_eV_per_atom": -0.855, "structure_is_from": "OQMD"}, {"formula": "N2", "space_group": "P4_2/mnm", "share_of_atoms": 0.231, "formation_energy_eV_per_atom": -0.047, "structure_is_from": "the Materials Project"}, {"formula": "Li2CO3", "space_group": "C2/c", "share_of_atoms": 0.231, "formation_energy_eV_per_atom": -2.05, "structure_is_from": "the Materials Project"}, {"formula": "NH4CH2O2N", "space_group": "Ibam", "share_of_atoms": 0.211, "formation_energy_eV_per_atom": -0.731, "structure_is_from": "the Materials Project"}], "energy_above_that_mixture_meV_per_atom": 313}, "structure": {"cell": {"a": 5.161, "b": 6.332, "c": 8.255, "alpha": 106.91, "beta": 99.26, "gamma": 112.18}, "sites": [["Li", "2i", 0.1594, 0.3595, 0.4065], ["C", "2i", 0.0713, 0.924, 0.0037], ["O", "2i", 0.1892, 0.7273, 0.4972], ["O", "2i", 0.2227, 0.0335, 0.3181], ["O", "2i", 0.4361, 0.4491, 0.6596], ["N", "2i", 0.1057, 0.7719, 0.8684], ["N", "2i", 0.2036, 0.9164, 0.1554], ["N", "2i", 0.261, 0.6769, 0.9403], ["N", "2i", 0.3237, 0.762, 0.1136], ["H", "2i", 0.1728, 0.8263, 0.4278], ["H", "2i", 0.377, 0.527, 0.7583], ["H", "2i", 0.3956, 0.8159, 0.571], ["H", "2i", 0.4996, 0.6557, 0.297]], "relaxed_in": "r²SCAN+rVV10", "before_relaxation": {"source": "a calculated one from the Materials Cloud three-dimensional crystals database, as copied in the data set Massive Atomic Diversity", "space_group": "P-1", "cell": {"a": 5.224, "b": 6.413, "c": 8.055, "alpha": 105.17, "beta": 98.38, "gamma": 111.53}, "sites": [["Li", "2i", 0.1722, 0.3687, 0.4119], ["C", "2i", 0.0703, 0.9239, 0.0018], ["O", "2i", 0.1851, 0.7264, 0.4964], ["O", "2i", 0.2547, 0.0395, 0.3177], ["O", "2i", 0.4355, 0.4462, 0.6649], ["N", "2i", 0.0866, 0.7663, 0.8627], ["N", "2i", 0.2187, 0.92, 0.153], ["N", "2i", 0.2465, 0.6726, 0.9306], ["N", "2i", 0.3295, 0.7625, 0.1055], ["H", "2i", 0.182, 0.8326, 0.4261], ["H", "2i", 0.3679, 0.5245, 0.7625], ["H", "2i", 0.3838, 0.8108, 0.5761], ["H", "2i", 0.4953, 0.6527, 0.2828]]}}, "notes_on_the_results": {"notes": ["Through its 5 O, Li shares edges with 2 Li. That count leaves out C and N.", "The strongest bonds, judged by their lengths, form layers, and the shortest contact between those is O–H at 1.77 Å. Between atoms other than H it is O–O at 2.73 Å.", "No moments survive from a start with parallel spins.", "The band gap is indirect, from Γ to the zone-boundary point k = (0.5, 0, −0.5). The least direct gap lies at a point near k = (−0.32, 0.02, 0.31). Here k is in the reciprocal axes of the conventional cell."]}, "run_times": {"relaxation_and_ground_state": ["The learned potential PET-MAD, first guess at the structure, which DFT may not use (26 atoms): 25 s on 4 vCPUs (AMD EPYC).", "r²SCAN+rVV10 single point (26 atoms, 60 k-points, spin-polarised): 10 s on 16 vCPUs (AMD EPYC).", "r²SCAN+rVV10 relaxation, 2 runs (26 atoms): 12 s (168 k-points, 2 steps) and 16 s (60 k-points, 13 steps) on 16 vCPUs (AMD EPYC).", "r²SCAN+rVV10 single point with band energies, 3 runs (26 atoms, 60 k-points): from 6 s (bands at 15 k-points) to 10 s (bands at 190 k-points) on 16 vCPUs (AMD EPYC), summing to 23 s.", "Together these used 18 vCPU-minutes."]}}